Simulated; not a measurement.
{"formula": "Ni4SnSe8", "space_group": "F-43m", "property": "Bader charges", "method": {"name": "r²SCAN, with Bader's analysis of the density", "program": "our DFT code", "known_error": "In our tests on over 100 crystals, our DFT code's and VASP's mean charges of an element differed by 0.01 e in the median, and by about 0.3 e at most, in perchlorates, where our DFT code's match a calculation with all the electrons."}, "notes": ["Sites are numbered by element in the order of the structure's list, and are given only where an element's atoms differ by 0.05 e or more.", "A Bader charge is not an oxidation state: in a salt it's usually smaller, and in an alloy it also counts how the atoms share the space.", "Our own script averages the atoms' charges, and gives any maximum of the density on a bond between two like atoms of a non-metal or metalloid to those atoms.", "Electrons between the atoms, as in an electride, count as an atom's unless the density has a maximum there.", "The values leave out spin–orbit coupling.", "The remaining notes are on the crystal's structure and ground state.", "Without a U, r²SCAN can turn an insulating sulfide or selenide with moments into a metal, as r²SCAN did GaV₄S₈ in our tests, though most such metals had no gap in HSE06 either.", "r²SCAN can give a metal moments that are too large, or that the real one lacks, and can choose the wrong order."], "caution": "The crystal's structure or ground state is in some doubt; see the notes after the results.", "values": {"mean_charges_e": {"Ni": 0.56, "Sn": 1.16, "Se": -0.43}, "charges_of_unlike_sites_e": {"Se1": -0.52, "Se2": -0.33}, "mean_basin_volumes_Å3": {"Ni": 11.0, "Sn": 22.4, "Se": 26.5}}, "structure": {"cell": {"a": 10.362}, "sites": [["Ni", "16e", 0.3823, 0.3823, 0.3823], ["Sn", "4a", 0, 0, 0], ["Se", "16e", 0.1422, 0.1422, 0.1422], ["Se", "16e", 0.6124, 0.6124, 0.6124]], "relaxed_in": "r²SCAN", "starting_structure": "a calculated one from the Alexandria database"}, "ground_state": {"method": "r²SCAN", "program": "our DFT code", "energy_above_hull_meV_per_atom": 88, "magnetic_order": "antiferromagnetic", "kind_of_order_is_decided_in_this_method": false}, "notes_on_the_results": {"notes": ["The remaining notes are on the crystal's structure and ground state.", "The magnetic order is undecided, since the lowest states are too close to rank with confidence.", "In its magnetic order, a distortion strains the crystal by up to 1.6% and shifts atoms by up to 0.02 Å, which is averaged out in the structure that is given."]}, "run_times": {"this_property": ["Our DFT code, r²SCAN single point with Bader charges (26 atoms, 216 k-points, spin-polarised): 1.9 min on 16 vCPUs (Intel Xeon)."]}}